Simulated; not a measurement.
{"formula": "Sc2Ti2BiSb", "space_group": "I4mm", "property": "magnetic ground state among collinear orders", "method": {"name": "r²SCAN", "program": "dft", "known_error": "On metals with no moment on V to Ni or in an f shell in our tests, it told rightly whether a magnet has a net moment or is an antiferromagnet in 4 of 7, gave moments to 7 of 18 that have no magnetic order, and made weak magnets' moments several times too large. Its competing phases and elements may have used any of our builds. Put on one zero, their energies agreed within 0.13 meV per atom in nine of ten, but about one magnetic run in fifty ended in another state."}, "notes": ["The moments are spins alone, and a site's is that within a sphere whose radius is about 0.4 of its atom's shortest bond.", "The values with spin–orbit coupling rest on a further run, with no atom moved and the spins started along c. All the others leave it out.", "r²SCAN can give a metal moments that are too large, or that the real one lacks, and can choose the wrong order."], "caution": "Some of these results are doubtful; see the notes after them.", "structure": {"cell": {"a": 4.141, "c": 15.357}, "sites": [["Sc", "2a", 0, 0, 0], ["Sc", "2a", 0, 0, 0.3383], ["Ti", "4b", 0, 0.5, 0.1645], ["Bi", "2a", 0, 0, 0.8041], ["Sb", "2a", 0, 0, 0.5312]], "relaxed_in": "r²SCAN", "starting_structure": "a calculated one from the Open Quantum Materials Database"}, "values": {"magnetic_order": "antiferromagnetic", "kind_of_order_is_decided_in_this_method": true, "net_moment_μB_per_formula_unit": 0.0, "site_moments_μB": {"Ti": [1.21, -1.21]}, "with_spin_orbit": {"sizes_of_spin_moments_μB": {"Ti": 1.21}}, "without_it_on_the_same_k_points": {"sizes_of_spin_moments_μB": {"Ti": 1.21}}, "list_of_orders": [{"order": "the ground state's order (spins opposed in half of the Ti–Ti pairs at 2.90 Å, all of the bridged Ti–Ti pairs at 4.11 Å, all of the other Ti–Ti pairs at 4.11 Å and all of the Ti–Ti pairs at 7.73 Å)", "energy_meV_per_magnetic_atom": -30}, {"order": "spins opposed in half of the Ti–Ti pairs at 2.90 Å, all of the bridged Ti–Ti pairs at 4.11 Å, all of the other Ti–Ti pairs at 4.11 Å and half of the Ti–Ti pairs at 7.73 Å", "energy_meV_per_magnetic_atom": -27}, {"order": "spins opposed in half of the Ti–Ti pairs at 2.90 Å, all of the bridged Ti–Ti pairs at 4.11 Å, all of the other Ti–Ti pairs at 4.11 Å and none of the Ti–Ti pairs at 7.73 Å", "energy_meV_per_magnetic_atom": -21}, {"order": "parallel spins (0.9 μB on Ti)", "energy_meV_per_magnetic_atom": 0}, {"order": "spins opposed in all of the Ti–Ti pairs at 2.90 Å, none of the bridged Ti–Ti pairs at 4.11 Å, none of the other Ti–Ti pairs at 4.11 Å and none of the Ti–Ti pairs at 7.73 Å (0.6 μB on Ti)", "energy_meV_per_magnetic_atom": 52}]}, "ground_state": {"method": "r²SCAN", "program": "dft", "energy_above_hull_meV_per_atom": 47}, "notes_on_the_results": {"notes": ["By their coarse meshes of k-points, the list's energies can be several meV off.", "Spins are opposed in half of the Ti–Ti pairs at 2.93 Å and in all at 4.14 Å.", "This is the lowest state found from ten collinear starts. The list's distances and energies, per Ti, are from rougher runs with fewer k-points, on the structure relaxed from parallel spins. With the two compared states relaxed and with the full k-points, this state lies 35 meV per Ti below parallel spins. The list leaves out further states, from −9.5 up.", "In its magnetic order, a distortion strains the crystal by up to 0.3%, which is averaged out in the structure that is given."]}}